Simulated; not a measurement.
{"formula": "Mn5Si", "space_group": "C2/m", "property": "magnetic ground state among collinear orders", "method": {"name": "r²SCAN", "program": "dft", "known_error": "On metals of V to Ni other than oxides and halides in our tests, it told rightly whether a magnet has a net moment or is an antiferromagnet in 82 of 96, made strong magnets' net moments 14% too large on average, and gave moments to 13 of 22 that have no magnetic order. Its competing phases and elements may have used any of our builds. Put on one zero, their energies agreed within 0.13 meV per atom in nine of ten, but about one magnetic run in fifty ended in another state."}, "notes": ["The moments are spins alone, and a site's is that within a sphere whose radius is about 0.4 of its atom's shortest bond.", "A label such as Mn1 counts that element's sites, in the structure's order.", "Moments that are too large can reverse the polarisation's sign, as they do in iron.", "In our tests r²SCAN made most magnetic metals' net moments too large, a few by over half. A weak moment can be several times too large, and even a large one may not be real.", "r²SCAN's large moments on Mn made several metals' volumes over 5% too large in our tests."], "caution": "Some of these results are doubtful; see the notes after them.", "structure": {"cell": {"a": 8.065, "b": 3.712, "c": 5.218, "beta": 105.76}, "sites": [["Mn", "2a", 0, 0, 0], ["Mn", "4i", 0.3364, 0, 0.173], ["Mn", "4i", 0.3321, 0, 0.6642], ["Si", "2c", 0, 0, 0.5]], "relaxed_in": "r²SCAN", "starting_structure": "a calculated one from the Alexandria database"}, "values": {"magnetic_order": "ferrimagnetic", "kind_of_order_is_decided_in_this_method": true, "net_moment_μB_per_formula_unit": 0.54, "magnetisation_T": 0.084, "site_moments_μB": {"Mn1": 2.7, "Mn2": -3.44, "Mn3": 2.46, "Si": -0.09}, "spin_polarisation_at_fermi_level_percent": -38, "list_of_orders": [{"order": "spins opposed in all of the Mn3–Mn3 pairs at 2.53 Å, all of the Mn1–Mn2 pairs at 2.64 Å, all of the Mn2–Mn3 pairs at 2.65 Å and all of the Mn2–Mn2 pairs at 2.68 Å", "energy_meV_per_magnetic_atom": -197}, {"order": "the ground state's order (spins opposed in none of the Mn3–Mn3 pairs at 2.53 Å, all of the Mn1–Mn2 pairs at 2.64 Å, all of the Mn2–Mn3 pairs at 2.65 Å and none of the Mn2–Mn2 pairs at 2.68 Å)", "energy_meV_per_magnetic_atom": -146}, {"order": "spins opposed in all of the Mn3–Mn3 pairs at 2.53 Å, none of the Mn1–Mn2 pairs at 2.64 Å, none of the Mn2–Mn3 pairs at 2.65 Å and all of the Mn2–Mn2 pairs at 2.68 Å", "energy_meV_per_magnetic_atom": -132}, {"order": "parallel spins", "energy_meV_per_magnetic_atom": 0}]}, "ground_state": {"method": "r²SCAN", "program": "dft", "energy_above_hull_meV_per_atom": 59}, "notes_on_the_results": {"notes": ["By their coarse meshes of k-points, the list's energies can be several meV off.", "The polarisation is averaged over about 0.1 eV, and is negative since it favours the minority spin.", "The crystal's relaxation moved far from the starting structure.", "Another structure of this formula, one from Alexandria in space group Amm2, lies 14 meV per atom below the crystal.", "Spins are opposed in all of the Mn2–Mn3 pairs at 2.58 Å and in all of the Mn1–Mn2 pairs at 2.58 Å.", "This is the lowest state found from 43 collinear starts. The list's distances and energies, per Mn, are from rougher runs with fewer k-points, on one structure from earlier in the search, far from the final one. With the two compared states relaxed and with the full k-points, this state lies 38 meV per Mn below the state that parallel spins led to. The order that is lowest in the list ends 15.9 meV per Mn above this one. Some spins of a parallel start turned over by themselves, so there is no relaxed parallel state to compare with. The list leaves out further states, from −106 up."]}}